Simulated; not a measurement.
{"formula": "HoRhSi", "space_group": "Pnma", "property": "optical response and colour of a metal", "method": {"name": "r²SCAN", "program": "our DFT code", "known_error": "In our tests on 21 metals, its reflectance near 633 nm missed the measured one by 4 percentage points in the median, but by 19 to 28 in copper, TiN and AuAl₂, and in an earlier test by 38 in VN."}, "notes": ["The spectrum is that of independent particles, without local fields or spin–orbit coupling. The free electrons' damping isn't calculated, but taken as 0.1 eV. The transitions between bands are smeared by 0.1 eV, and their lifetimes, which would smooth peaks and dips, are left out.", "A reflectance is a flat surface's at normal incidence, and the colour is that of its mirror reflection in daylight. They and ε are means over polarisations. The film is free-standing and has that mean ε, and the sunlight is AM1.5G. The sphere is far smaller than the wavelength, and a value for a range is a mean over photon energy. The dip is the lowest clear local minimum from 390 to 750 nm, and its place is only rough.", "The 4f electrons of Ho are held in the core, so every transition from or to them is missing.", "The lowest plasmon is taken as the first energy at which ε₁ rises through zero with an ε₂ under 2, or under 5 if that zero is sharp. The strongest peak of energy loss can lie far higher. Over 8 eV ε₁ often grazes zero, so the plasmon can be many eV wide, and another zero could have counted. Its energy hasn't been tested against measurement.", "The remaining notes are on the crystal's structure and ground state.", "Ho is calculated as trivalent, with its 4f electrons held in the core, so their moment and levels are left out. Its PAW file is pslibrary's, regenerated with an added f projector that was set by agreement with VASP."], "values": {"unscreened_plasma_energy_of_free_electrons_eV": 3.03, "least_unscreened_plasma_energy_over_polarisations_eV": 2.57, "polarisation_of_plasmon_and_onset": "along b", "lowest_plasmon_eV": 16.85, "interband_onset_eV": null, "reflectance_percent": {"450 nm": 44, "550 nm": 47, "633 nm": 42, "650 nm": 42}, "permittivity_at_633_nm": {"ε1": 5.6, "ε2": 13}, "dip_in_reflectance": {"wavelength_nm": 630, "reflectance_percent": 42}, "interband_ε2": {"0.5 eV": 35, "0.75 eV": 33, "1 eV": 32, "1.25 eV": 23, "1.5 eV": 18, "2 eV": 13, "3 eV": 12, "5 eV": 7.7}, "colour_CIELAB": {"L*": 73, "a*": -4, "b*": 2, "C*": 4}, "sunlight_absorbed_by_an_opaque_piece_percent": 50, "daylight_through_a_10_nm_film_percent": 28, "width_of_hyperbolic_range_eV": 0.0, "absorption_of_a_small_sphere_in_water_um2_per_um3": {"400 to 700 nm": 15, "700 to 1350 nm": 6.5}, "mean_interband_ε2_from_800_to_2500_nm": 28}, "structure": {"cell": {"a": 6.851, "b": 4.219, "c": 7.329}, "sites": [["Ho", "4c", 0.0015, 0.25, 0.1905], ["Rh", "4c", 0.3474, 0.25, 0.9317], ["Si", "4c", 0.2038, 0.25, 0.6046]], "relaxed_in": "r²SCAN", "starting_structure": "a calculated one from the Materials Project"}, "ground_state": {"method": "r²SCAN", "program": "our DFT code", "energy_above_hull_meV_per_atom": 0, "magnetic_order_without_4f_moments": "none"}, "notes_on_the_results": {"notes": ["The free electrons' plasma energy is 3.03 eV (2.6 along a, 3.6 along b and 2.8 along c). The plasmon is given for light polarised along b, where the crystal conducts best. That polarisation's ε₁ first rises through zero at 0.71 eV, but with an ε₂ of 22 that is too damped to count as a plasmon. The lowest zero that is sharp, or has little loss, is the plasmon at 16.85 eV.", "Up to 8 eV, the mean ε₂ of the transitions between bands has a local peak of 37 at 0.4 eV. For light polarised along b, the ε₂ of the transitions between bands is already over 1 at 0.3 eV, the lowest energy that is looked at, so no onset is given. A clear window, in which it stays under 1 just above the plasmon, is looked for only where the plasmon lies under 5 eV.", "At 633 nm, depending on the polarisation, it reflects 41% along a, 42% along b and 43% along c, a contrast of 2 points.", "The absorption of a small sphere of it in water has no strong, clear peak between 0.5 and 5 eV, but rises to 52 μm² per μm³ by 5 eV. The sphere's plasmon needs ε₁ near −3.5 and a small ε₂.", "From 1.05 eV to 1.57 eV, ε₁ is negative for one polarisation and positive for another, and that is the widest of several such stretches. But to count as hyperbolic it has to be larger in size than ε₂ in both, and no such range is 0.05 eV wide. Within that stretch it comes nearest at 1.24 eV, where ε is 0.50 + 27i along a, 5.2 + 18i along b and −6.4 + 26i along c."]}, "run_times": {"this_property": ["Our DFT code, r²SCAN single point with independent-particle optics (12 atoms, 300 k-points, 103 empty bands): 35 min on 4 vCPUs (AMD EPYC)."]}}